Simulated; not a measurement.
{"formula": "Y2In2Ga", "space_group": "C2/m", "property": "plasma frequency and Fermi velocity", "method": {"name": "r²SCAN", "program": "The DFT code and BoltzTraP2 26.3.1", "known_error": "In our tests on 28 metals, its plasma frequencies missed the measured ones by 13% in the median and were mostly too high, most of all in the magnets Fe and FeSn, at 1.7 and 2.6 times the measured."}, "notes": ["BoltzTraP2 interpolated the bands from 1713 irreducible k-points. The sums over the Fermi surface are at 300 K, without spin–orbit coupling. The plasma frequency is Drude's, unscreened. All electrons are taken to have one mean free path λ, which isn't calculated. Correlations that make electrons heavier are left out."], "values": {"plasma_frequency_eV": 3.05, "rms_fermi_velocity_1e5_m_per_s": 3.8, "resistivity_times_mean_free_path_1e-16_ohm_m2": 21.4, "lowest_plasma_frequency_eV": 2.79, "highest_plasma_frequency_eV": 3.5, "resistivity_times_mean_free_path_along_best_axis_1e-16_ohm_m2": 15.7, "resistivity_times_mean_free_path_along_worst_axis_1e-16_ohm_m2": 27.1}, "structure": {"cell": {"a": 11.225, "b": 4.462, "c": 11.002, "beta": 115.31}, "sites": [["Y", "4i", 0.0098, 0, 0.1792], ["Y", "4i", 0.1816, 0, 0.6111], ["In", "4i", 0.3466, 0, 0.9446], ["In", "4i", 0.4571, 0, 0.6074], ["Ga", "4i", 0.2957, 0, 0.1825]], "relaxed_in": "r²SCAN", "starting_structure": "a calculated one from the Alexandria database"}, "ground_state": {"method": "r²SCAN", "program": "dft", "energy_above_hull_meV_per_atom": 67, "magnetic_order": "none"}, "notes_on_the_results": {"notes": ["The plasma frequency is 3.50 eV at 9° from c, 2.81 along b and 2.79 at 9° from the normal to the bc plane, with a root mean square of 3.05. On their own k-mesh, these sums have 0.62 states per eV and atom at the Fermi level.", "The resistivity times λ is 15.7 × 10⁻¹⁶ Ω m² at 10° from c, 25.4 along b and 27.1 at 10° from the normal to the bc plane, with a harmonic mean of 21.4."]}, "run_times": {"this_property": ["r²SCAN single point with band energies, 7 runs (10 atoms, 200 k-points): from 9 s (bands at 112 k-points) to 35 s (bands at 1,713 k-points) on 16 vCPUs (AMD EPYC), summing to 2.7 min.", "BoltzTraP2, band interpolation and Boltzmann transport, 4 runs (10 atoms, 8 bands): from 3 s (112 irreducible k-points) to 14 s (1,713 irreducible k-points) on 4 vCPUs (AMD EPYC), summing to 25 s.", "Together these used 45 vCPU-minutes."]}}